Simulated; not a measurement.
{"material": "amorphous Hf₃₁Al₃₀La₂₀Ti₁₉ oxide", "family": "amorphous high-κ oxides", "design": {"base": "Hf", "second": "La", "second_percent": 20, "third": "Al", "third_percent": 30, "fourth": "Ti", "fourth_percent": 19, "nitrogen": 0}, "nominal_atomic_percent": {"Al": 10.91, "Hf": 11.27, "La": 7.27, "O": 63.64, "Ti": 6.91}, "method": "One cell of this glass, which learned potentials quenched from the melt and DFT then relaxed. One cell's values scatter about the glass's. Springs kept the hot anions from pairing. So fast a quench leaves more disorder than a real glass has, and the composition may really crystallise or unmix. VASP then calculated the cells in r²SCAN+rVV10 at one k-point, without spin. A cell counts as relaxed if no force is over 0.15 eV/Å. A learned potential proposes how the ions follow a strain or a field, and directions in which it slides are pinned. That can leave one cell's modulus a fifth too high. The moduli are Voigt's averages, an upper bound. Neighbours are counted within 1.32 times the cation's usual distance to its three nearest anions, and their means are over the cations. The mean bond length averages each kind of bond's median. The formation energy is from the elements' crystals and molecules, whose runs had their own cutoff and k-meshes, with no correction. The electrons' responses are plain r²SCAN's. The spectrum is of independent electrons on a finer mesh, with the empty bands raised by HSE06's shift. Tauc's line is fitted where α is 30,000 to 200,000 per cm, and no gap is given where it ends well below the cells' lowest transitions. The index is at 633 nm, from ε∞ in a finite field, with that spectrum's dispersion.", "check_against_measurements": {"summary": "Against measurements on dense films and bulk glasses of oxides and oxynitrides, this method's mean error, and its root-mean-square error in a change, were: density 1% low and 5% (45 cases); Young's modulus 18% low and 21% (29 cases); index 1% high and 3% (34 cases); dielectric constant κ 3% low and 37% (76 cases); Tauc gap 13% low and 23% (31 cases, and 1 with no value). Over amorphous materials of all sorts, they were 1% high and 2% for 50 bond lengths, and 1% high and 13% for 53 coordination numbers. No formation energy or thermal conductivity was compared.", "properties": {"density": {"bar": "met", "least_change_taken_as_resolved": "12%"}, "Young's modulus": {"bar": "missed, with an error in a change of 21% (23% among films), against a bar of 11% and 64% for predicting no change", "least_change_taken_as_resolved": "26%"}, "refractive index": {"bar": "missed, with an error in a change of 4.1% among films, against a bar of 3.5% and 19% for predicting no change", "least_change_taken_as_resolved": "7%"}, "dielectric constant κ": {"bar": "missed, with an error in a change of 37% (45% among films), against a bar of 15% and 90% for predicting no change", "least_change_taken_as_resolved": "57%"}, "Tauc gap": {"bar": "missed, with an error in a change of 23%, against a bar of 9% and 39% for predicting no change", "least_change_taken_as_resolved": "26%"}, "mean bond length": {"bar": "missed, with an error in a change of 2.7% among films, against a bar of 2% and 22% for predicting no change", "least_change_taken_as_resolved": "4%"}, "mean coordination number": {"bar": "missed, with an error in a change of 13% (15% among films), against a bar of 10% and 69% for predicting no change", "least_change_taken_as_resolved": "17%"}}}, "atoms_in_the_cell": {"Al": 11, "Hf": 11, "La": 7, "O": 63, "Ti": 7}, "density_g_per_cm3": 5.934, "youngs_modulus_gpa": 117.711, "mean_coordination": 5.639, "mean_bond_length_angstrom": 2.081, "formation_energy_ev_per_atom": -3.518, "static_dielectric_constant": 15.536, "refractive_index": 1.986, "tauc_gap_ev": 4.681, "bulk_modulus_gpa": 101.724, "shear_modulus_gpa": 45.026, "electronic_dielectric_constant": 3.826, "hse06_gap_between_levels_at_gamma_ev": 4.46, "failures": [], "structure_from_the_learned_potential": {"cubic_cell_side_angstrom": 10.917, "positions_angstrom": {"Al": [[9.387, 0.218, 10.649], [1.301, 10.703, 1.24], [2.622, 7.899, 1.102], [10.553, 7.7, 5.544], [6.228, 3.857, 10.761], [7.966, 6.211, 10.836], [9.697, 6.025, 2.345], [10.044, 9.359, 2.806], [1.658, 5.132, 2.758], [1.838, 10.583, 3.902], [2.968, 3.187, 4.461]], "Hf": [[4.992, 6.038, 5.735], [7.756, 9.232, 4.637], [1.578, 5.306, 10.731], [8.304, 5.379, 4.948], [2.034, 1.37, 6.714], [1.071, 2.383, 9.47], [3.8, 3.597, 8.113], [2.724, 9.008, 6.449], [3.308, 2.258, 1.388], [7.175, 4.102, 7.931], [9.233, 3.293, 0.356]], "La": [[5.201, 6.92, 9.399], [6.547, 0.656, 2.047], [5.891, 4.596, 2.669], [1.143, 5.226, 6.357], [5.616, 0.9, 6.453], [3.816, 10.63, 9.742], [10.083, 10.305, 7.239]], "O": [[3.472, 8.328, 8.372], [8.08, 5.861, 3.02], [1.265, 10.737, 5.595], [7.688, 0.135, 0.081], [5.006, 6.597, 3.732], [6.064, 0.053, 8.67], [9.943, 1.186, 4.475], [2.665, 3.914, 9.845], [3.923, 8.432, 2.085], [4.064, 2.748, 3.2], [7.931, 10.711, 5.93], [6.42, 5.6, 0.456], [10.092, 2.326, 1.92], [10.01, 1.734, 10.159], [6.809, 1.632, 4.268], [2.591, 4.922, 4.243], [5.588, 2.891, 7.462], [1.359, 7.619, 5.79], [8.655, 5.159, 6.937], [5.604, 9.061, 10.436], [2.101, 4.023, 1.448], [9.041, 3.489, 4.475], [0.852, 9.68, 2.797], [1.797, 1.189, 0.076], [10.21, 6.153, 4.891], [9.681, 7.874, 7.102], [7.86, 6.031, 9.106], [4.535, 0.727, 0.831], [10.388, 10.251, 0.912], [3.169, 9.583, 4.428], [10.002, 7.77, 1.953], [1.502, 6.17, 8.55], [0.518, 1.033, 8.028], [4.377, 7.949, 5.818], [7.592, 7.353, 5.496], [10.861, 4.758, 2.891], [2.048, 9.36, 0.241], [0.235, 7.33, 10.362], [5.926, 9.596, 3.866], [7.366, 3.064, 1.267], [8.002, 2.419, 6.85], [3.005, 6.917, 10.549], [3.573, 5.179, 6.849], [1.672, 6.547, 1.736], [1.153, 9.146, 8.007], [6.194, 6.062, 7.323], [9.267, 5.358, 0.724], [0.077, 4.033, 10.232], [8.214, 7.94, 10.906], [9.87, 8.983, 4.602], [3.505, 10.81, 6.989], [1.269, 2.648, 4.656], [8.368, 9.981, 2.868], [6.367, 4.667, 5.03], [3.074, 1.712, 8.621], [1.537, 3.316, 7.544], [2.146, 0.809, 2.563], [7.721, 3.458, 9.756], [3.584, 2.489, 5.955], [7.149, 8.471, 8.245], [5.337, 4.468, 9.264], [9.398, 9.794, 9.493], [4.827, 3.416, 0.794]], "Ti": [[7.01, 9.789, 9.635], [9.926, 8.449, 0.071], [4.514, 8.425, 3.76], [1.764, 7.838, 9.123], [10.534, 2.719, 3.62], [8.03, 7.065, 7.506], [8.331, 1.806, 5.19]]}}, "structure_relaxed_by_dft": {"cubic_cell_side_angstrom": 10.859, "positions_angstrom": {"Al": [[9.331, 0.23, 10.589], [1.271, 10.652, 1.223], [2.552, 7.867, 1.124], [10.502, 7.689, 5.35], [6.23, 3.812, 10.707], [7.985, 6.156, 10.812], [9.695, 6.01, 2.51], [9.963, 9.388, 2.761], [1.688, 5.09, 2.775], [1.786, 10.534, 3.884], [2.998, 3.14, 4.463]], "Hf": [[4.962, 6.037, 5.715], [7.69, 9.205, 4.595], [1.542, 5.289, 10.692], [8.183, 5.361, 4.88], [1.994, 1.373, 6.643], [1.054, 2.376, 9.401], [3.805, 3.574, 8.068], [2.686, 8.957, 6.419], [3.274, 2.222, 1.359], [7.217, 4.062, 7.901], [9.209, 3.289, 0.409]], "La": [[5.178, 6.85, 9.355], [6.486, 0.686, 2.043], [5.789, 4.598, 2.623], [1.081, 5.209, 6.374], [5.591, 0.888, 6.409], [3.787, 10.561, 9.663], [9.993, 10.233, 7.165]], "O": [[3.444, 8.282, 8.345], [7.966, 5.728, 2.94], [1.218, 10.632, 5.585], [7.633, 0.147, 0.066], [4.941, 6.592, 3.719], [6.013, 0.039, 8.619], [9.908, 1.156, 4.504], [2.637, 3.905, 9.781], [3.855, 8.433, 2.085], [4.056, 2.671, 3.179], [7.847, 10.642, 5.926], [6.408, 5.565, 0.43], [10.011, 2.223, 1.945], [9.972, 1.738, 10.12], [6.786, 1.663, 4.272], [2.617, 4.866, 4.259], [5.621, 2.884, 7.422], [1.35, 7.547, 5.664], [8.702, 5.133, 6.833], [5.565, 8.985, 10.368], [2.156, 4.028, 1.447], [9.058, 3.487, 4.488], [0.864, 9.586, 2.765], [1.782, 1.176, 0.067], [10.03, 6.29, 4.458], [9.68, 7.751, 6.941], [7.919, 5.963, 9.062], [4.473, 0.67, 0.829], [10.304, 10.225, 0.943], [3.141, 9.577, 4.42], [9.895, 7.764, 1.968], [1.46, 6.149, 8.51], [0.501, 1.02, 7.963], [4.375, 7.948, 5.814], [7.499, 7.32, 5.429], [0.006, 4.598, 2.907], [1.982, 9.295, 0.203], [0.234, 7.258, 10.354], [5.863, 9.621, 3.864], [7.331, 3.052, 1.293], [8.069, 2.404, 6.875], [2.987, 6.874, 10.536], [3.553, 5.215, 6.877], [1.613, 6.523, 1.786], [1.133, 9.073, 7.946], [6.229, 6.003, 7.275], [9.294, 5.342, 0.802], [0.065, 4.019, 10.182], [8.156, 7.899, 10.837], [9.802, 9.063, 4.575], [3.465, 10.752, 6.941], [1.327, 2.535, 4.697], [8.275, 9.973, 2.824], [6.292, 4.63, 4.98], [3.042, 1.716, 8.565], [1.497, 3.315, 7.489], [2.064, 0.835, 2.554], [7.733, 3.424, 9.734], [3.603, 2.508, 5.98], [7.188, 8.431, 8.192], [5.347, 4.429, 9.218], [9.378, 9.744, 9.449], [4.816, 3.34, 0.753]], "Ti": [[6.975, 9.727, 9.585], [9.866, 8.394, 0.107], [4.471, 8.425, 3.749], [1.745, 7.813, 9.103], [10.528, 2.675, 3.606], [8.034, 7.0, 7.466], [8.321, 1.839, 5.184]]}}, "run_times": ["melt and quench on the learned potential PET-MAD-S 1.6 (with VASP's single points, to correct its pressure), 6 runs (99 to 102 atoms): 4,678 to 15,203 s each on 4 vCPUs (AMD EPYC, Intel Xeon).", "r²SCAN+rVV10 relaxation in VASP, 6 runs (99 to 102 atoms): 921 to 4,287 s each on 16 vCPUs (AMD EPYC, Intel Xeon).", "r²SCAN response to a field in VASP, 4 runs (99 to 102 atoms): 1,393 to 4,029 s each on 16 vCPUs (AMD EPYC, Intel Xeon).", "r²SCAN+rVV10 force constants in VASP, 4 runs (99 to 102 atoms): 957 to 3,859 s each on 16 vCPUs (AMD EPYC, Intel Xeon).", "r²SCAN+rVV10 elastic constants in VASP, 6 runs (99 to 102 atoms): 1,382 to 5,071 s each on 16 vCPUs (AMD EPYC, Intel Xeon).", "HSE06 levels in VASP, 4 runs (99 to 102 atoms): 281 to 685 s each on 16 vCPUs (AMD EPYC, Intel Xeon).", "r²SCAN optical spectrum in VASP, 4 runs (99 to 102 atoms): 674 to 1,563 s each on 16 vCPUs (AMD EPYC, Intel Xeon)."]}